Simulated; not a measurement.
{"material": "amorphous SiO₂/largely crystalline HfO₂ with an oxide layer of 50% Mg and 50% Sm", "family": "dipole layers between amorphous silica and largely crystalline hafnia", "design": {"dopant": "Mg", "codopant": "Sm", "share": 50}, "added_cations_1e14_per_cm2": {"Mg": 3.63, "Sm": 3.63}, "method": "Learned potentials made this structure. NEP89 quenched the two films, and PET-MAD relaxed them, and then, with every mass set to 25 u, melted the middle of the stack at 5000 K, held it at 3200 K for 4.5 ps, cooled it to 1400 K in 9 ps and then to 100 K, and relaxed it. r²SCAN in our DFT code at 500 eV (PAW, Γ point, dipole correction) then relaxed it for up to 12 steps, towards 0.12 eV/Å. Atoms tagged 0 stayed where the potentials put them, and those tagged 2 moved as one body. The undoped stacks' and crystalline oxides' values were calculated beforehand in our DFT code, with the same PAW files. A threshold shift is the vacuum step of a blank, which is the same stack with a layer of HfO₂, less this stack's. The learned potential is poor for open 4f shells, so it melted Y in place of Sm, and only the DFT relaxation tells the two apart. There Sm is trivalent, with its 4f electrons held in the core, so their levels are left out of the gap.", "check_against_measurements": "This method missed its check: for six elements, differences between mean shifts were 0.32 V off, where 0.25 was allowed and predicting no change gives 0.44. That supports a large change's direction, and not its size. The other quantities are unchecked. No measured shift was compared for Sm.", "limits": "There is no silicon channel, gate metal or fixed charge, and the layer was put at the interface by hand. The potentials have no explicit long-range electrostatics. PET-MAD's energies favour large dipoles more than r²SCAN's do, so it probably exaggerates differences between layers. The slab's free faces can set its gap. The melt's height is fixed by an assumed volume for each oxide, which the added thickness mostly repeats.", "note": "This is one small glass. Its step scatters from glass to glass by 0.6 to 1.2 V, depending on the layer, so only the mean of many is a prediction. A state's shares are as our DFT code divides it among the atoms, and another division would give other shares.", "caution": "Some of these results are doubtful; see the notes after them.", "zero_of_the_shifts": "The blank only adds HfO₂ to HfO₂, which should shift nothing, yet its vacuum step lies 0.26 ± 0.05 V from that of the stack with no layer, for an unknown cause. So the zero of these shifts is unsure by about that much, and those from the blank were mostly more negative than the measured ones.", "threshold_shift_of_all_cells_V": {"mean": -0.436, "standard_error": 0.072, "cells": 128, "mean_from_the_stack_with_no_layer": -0.172}, "r2SCAN": {"vacuum_step_hafnia_less_silica_eV": -0.732, "slab_gap_eV": 4.501, "highest_filled_state_shares": {"O": 0.95, "Si": 0.0, "Hf": 0.05, "Sm": 0.0, "Mg": 0.0}, "lowest_empty_state_shares": {"O": 0.39, "Si": 0.0, "Hf": 0.61, "Sm": 0.0, "Mg": 0.0}, "threshold_shift_V": -1.126, "largest_force_left_eV_per_angstrom": 0.114, "dopants": {"Mg": {"effective_coordination_number": 4.94, "oxygen_bond_angstrom": 2.089, "share_of_its_oxygens_on_Si": 0.33, "share_of_its_oxygens_on_Hf": 0.78}, "Sm": {"effective_coordination_number": 5.13, "oxygen_bond_angstrom": 2.329, "share_of_its_oxygens_on_Si": 0.41, "share_of_its_oxygens_on_Hf": 0.65}}, "Si_O_Si_bridges": 42, "oxygens_on_one_Si": 12, "O_O_bonds": 0}, "structure_from_the_learned_potentials": {"cell_angstrom": [10.5, 10.5, 29.0], "elements": "O O Si O Si O O O O O Si Si O O O O O O O Si O O Si O O O O O Si O O O O Si O Si O Si O O Si O O O Si O O O Si O Si Si Si Si Si O O O O O O O O O Si Si Si Si O Si O Si Hf O O O Hf Hf O O O O O O Hf Hf O O O O O O O O O O O O O O O Hf Hf O O Hf Hf O O Hf Hf O O O Hf O O Hf Hf Hf O Hf O O O O O Hf O O Hf Hf O Hf O O O O Hf Hf O O Hf Hf O O Sm Sm Sm Sm O Mg Mg O O O Mg Mg O O O O", "tags": "000100110111100000111011001101010000010101100100101111111100111110000000112212212121222121111221222222112111122221221122112121122211211112121112111111111111111111", "positions_angstrom": [[3.497, 2.172, 6.41], [4.709, 10.22, 8.737], [0.591, 2.062, 8.772], [7.398, 2.555, 9.479], [2.102, 1.363, 6.42], [1.678, 7.81, 5.313], [0.79, 2.227, 10.342], [2.885, 4.669, 12.204], [9.574, 1.588, 8.429], [8.718, 0.642, 10.711], [6.788, 3.984, 9.908], [0.896, 7.431, 14.9], [5.418, 3.97, 10.807], [1.025, 2.388, 5.755], [9.637, 4.157, 6.503], [4.038, 8.484, 5.965], [7.383, 0.137, 8.38], [5.687, 0.768, 6.57], [4.855, 8.607, 10.676], [4.51, 4.809, 11.896], [10.226, 3.442, 14.918], [10.448, 8.305, 9.046], [4.466, 1.03, 9.746], [10.239, 5.948, 10.309], [1.365, 6.654, 7.693], [8.922, 6.267, 8.124], [8.212, 7.63, 10.247], [2.371, 7.762, 10.001], [2.509, 8.99, 6.071], [9.011, 9.066, 12.256], [2.26, 10.498, 5.545], [3.015, 1.013, 10.509], [4.19, 7.248, 8.341], [8.236, 1.189, 9.248], [9.948, 6.637, 5.778], [6.011, 10.142, 7.712], [7.526, 5.428, 6.084], [4.003, 7.461, 9.92], [5.747, 3.474, 6.485], [5.902, 9.898, 12.8], [4.978, 2.168, 7.025], [8.949, 6.431, 12.494], [7.956, 4.596, 10.898], [4.911, 2.234, 8.668], [9.001, 5.64, 6.632], [6.682, 7.568, 12.349], [5.216, 6.1, 6.445], [1.629, 1.094, 7.969], [9.364, 5.227, 11.481], [0.963, 3.523, 8.132], [5.389, 8.512, 12.214], [9.452, 7.061, 9.39], [5.498, 0.984, 12.597], [1.663, 1.355, 11.407], [8.213, 7.732, 11.885], [4.224, 6.222, 10.94], [10.094, 4.093, 12.323], [0.72, 0.005, 11.618], [6.573, 4.87, 8.538], [2.074, 9.091, 7.623], [6.62, 1.87, 13.317], [5.533, 1.103, 10.95], [9.413, 0.891, 13.329], [5.247, 4.915, 13.298], [9.6, 0.043, 11.956], [6.244, 4.941, 6.931], [4.938, 7.596, 6.973], [1.471, 7.997, 8.618], [6.199, 8.6, 7.245], [1.042, 6.544, 6.094], [1.518, 5.007, 5.81], [0.704, 3.779, 6.53], [9.741, 3.852, 19.542], [4.93, 2.794, 19.47], [6.407, 6.485, 21.872], [9.907, 3.962, 21.682], [6.424, 4.115, 19.38], [8.157, 5.37, 22.164], [8.153, 9.249, 23.618], [4.618, 10.462, 20.062], [6.407, 3.961, 21.68], [8.153, 5.026, 20.095], [2.907, 6.484, 21.874], [7.9, 8.164, 19.089], [4.656, 5.371, 22.164], [1.155, 0.122, 22.15], [8.16, 6.81, 23.684], [1.664, 2.179, 12.8], [9.906, 1.242, 21.864], [3.03, 10.299, 17.912], [4.905, 2.264, 16.342], [6.437, 0.307, 17.995], [1.136, 4.754, 19.915], [4.654, 9.25, 23.622], [4.657, 6.809, 23.687], [0.11, 7.308, 19.199], [6.404, 9.213, 21.669], [4.655, 3.996, 23.633], [9.907, 6.487, 21.862], [4.654, 1.554, 23.679], [9.907, 9.216, 21.667], [6.407, 7.96, 23.255], [4.075, 8.383, 15.112], [4.991, 8.114, 19.076], [2.907, 9.211, 21.668], [4.461, 6.416, 18.154], [1.18, 0.803, 18.127], [10.199, 2.053, 18.809], [7.914, 3.072, 18.419], [1.155, 5.37, 22.163], [9.907, 7.958, 23.249], [1.157, 3.996, 23.635], [1.156, 1.554, 23.681], [10.021, 4.686, 17.734], [2.907, 7.959, 23.255], [2.906, 1.237, 21.863], [9.902, 10.076, 17.773], [1.43, 4.008, 13.667], [9.906, 2.703, 23.262], [6.406, 2.703, 23.261], [2.893, 3.668, 14.915], [9.66, 8.957, 19.478], [8.155, 3.996, 23.637], [1.203, 0.936, 16.1], [2.905, 3.96, 21.679], [2.966, 4.975, 17.954], [0.886, 6.538, 16.23], [4.655, 0.121, 22.148], [1.152, 6.809, 23.684], [6.406, 1.237, 21.866], [8.917, 3.45, 16.457], [3.124, 3.792, 19.574], [8.156, 1.554, 23.683], [3.103, 9.14, 19.493], [1.2, 10.104, 19.893], [5.895, 5.021, 17.68], [2.162, 8.513, 15.024], [1.155, 9.249, 23.621], [1.119, 6.068, 18.096], [8.156, 0.124, 22.149], [2.492, 2.215, 18.65], [4.665, 5.326, 20.01], [6.48, 9.459, 19.488], [2.906, 2.703, 23.258], [8.213, 0.06, 20.06], [4.147, 7.921, 13.112], [8.455, 2.93, 13.451], [9.935, 10.437, 15.413], [5.181, 4.328, 15.48], [3.227, 1.453, 15.159], [10.128, 8.401, 14.784], [4.516, 1.238, 18.34], [6.299, 0.89, 16.092], [4.829, 10.097, 15.526], [4.06, 1.208, 13.221], [2.65, 7.44, 18.498], [8.371, 1.078, 18.309], [2.608, 6.69, 12.322], [1.29, 6.34, 13.689], [4.58, 6.766, 16.133], [8.371, 1.451, 16.181], [7.492, 4.009, 15.272]]}, "structure_after_r2SCAN": {"cell_angstrom": [10.5, 10.5, 29.0], "elements": "O O Si O Si O O O O O Si Si O O O O O O O Si O O Si O O O O O Si O O O O Si O Si O Si O O Si O O O Si O O O Si O Si Si Si Si Si O O O O O O O O O Si Si Si Si O Si O Si Hf O O O Hf Hf O O O O O O Hf Hf O O O O O O O O O O O O O O O Hf Hf O O Hf Hf O O Hf Hf O O O Hf O O Hf Hf Hf O Hf O O O O O Hf O O Hf Hf O Hf O O O O Hf Hf O O Hf Hf O O Sm Sm Sm Sm O Mg Mg O O O Mg Mg O O O O", "tags": "000100110111100000111011001101010000010101100100101111111100111110000000112212212121222121111221222222112111122221221122112121122211211112121112111111111111111111", "positions_angstrom": [[3.497, 2.172, 6.41], [4.709, 10.22, 8.737], [0.591, 2.062, 8.772], [7.402, 2.544, 9.476], [2.102, 1.363, 6.42], [1.678, 7.81, 5.313], [0.792, 2.18, 10.34], [2.856, 4.557, 12.046], [9.574, 1.588, 8.429], [8.695, 0.582, 10.677], [6.781, 3.969, 9.882], [0.818, 7.22, 14.711], [5.396, 3.906, 10.724], [1.025, 2.388, 5.755], [9.637, 4.157, 6.503], [4.038, 8.484, 5.965], [7.383, 0.137, 8.38], [5.687, 0.768, 6.57], [4.919, 8.54, 10.661], [4.467, 4.738, 11.789], [10.202, 3.365, 14.735], [10.448, 8.305, 9.046], [4.483, 1.027, 9.742], [10.258, 5.92, 10.266], [1.365, 6.654, 7.693], [8.922, 6.267, 8.124], [8.208, 7.579, 10.248], [2.379, 7.759, 9.999], [2.509, 8.99, 6.071], [9.062, 8.976, 12.219], [2.26, 10.498, 5.545], [3.01, 0.998, 10.425], [4.19, 7.248, 8.341], [8.236, 1.189, 9.248], [9.948, 6.637, 5.778], [6.011, 10.142, 7.712], [7.526, 5.428, 6.084], [4.015, 7.446, 9.91], [5.747, 3.474, 6.485], [6.06, 9.773, 12.695], [4.978, 2.168, 7.025], [8.99, 6.338, 12.463], [7.938, 4.567, 10.886], [4.911, 2.234, 8.668], [9.001, 5.64, 6.632], [6.709, 7.421, 12.356], [5.216, 6.1, 6.445], [1.629, 1.094, 7.969], [9.389, 5.162, 11.421], [0.963, 3.523, 8.132], [5.435, 8.392, 12.208], [9.46, 7.053, 9.387], [5.405, 0.77, 12.58], [1.685, 1.277, 11.369], [8.232, 7.639, 11.891], [4.206, 6.161, 10.863], [10.111, 3.978, 12.172], [0.726, -0.079, 11.528], [6.573, 4.87, 8.538], [2.074, 9.091, 7.623], [6.327, 1.695, 13.536], [5.542, 1.096, 10.96], [9.376, 0.817, 13.21], [5.23, 4.838, 13.167], [9.613, -0.04, 11.869], [6.244, 4.941, 6.931], [4.938, 7.596, 6.973], [1.471, 7.997, 8.618], [6.199, 8.6, 7.245], [1.042, 6.544, 6.094], [1.518, 5.007, 5.81], [0.704, 3.779, 6.53], [9.774, 3.705, 19.319], [4.969, 2.638, 19.212], [6.447, 6.318, 21.627], [9.947, 3.795, 21.438], [6.461, 3.969, 19.175], [8.197, 5.203, 21.92], [8.193, 9.082, 23.373], [4.643, 10.329, 19.802], [6.447, 3.794, 21.436], [8.197, 4.879, 19.857], [2.947, 6.318, 21.629], [7.913, 8.004, 18.872], [4.696, 5.204, 21.919], [1.195, -0.045, 21.905], [8.2, 6.643, 23.44], [1.677, 2.074, 12.769], [9.946, 1.075, 21.619], [3.021, 10.108, 17.624], [4.86, 2.085, 16.212], [6.473, 0.133, 17.708], [1.18, 4.596, 19.676], [4.694, 9.083, 23.377], [4.697, 6.642, 23.442], [0.141, 7.158, 18.903], [6.444, 9.046, 21.424], [4.695, 3.829, 23.388], [9.947, 6.32, 21.618], [4.695, 1.387, 23.434], [9.947, 9.049, 21.422], [6.448, 7.793, 23.01], [3.905, 8.275, 15.029], [5.013, 7.982, 18.878], [2.947, 9.044, 21.423], [4.502, 6.282, 17.985], [1.171, 0.646, 17.924], [10.2, 1.917, 18.544], [7.93, 2.911, 18.22], [1.196, 5.203, 21.918], [9.947, 7.791, 23.004], [1.197, 3.829, 23.39], [1.196, 1.387, 23.436], [10.05, 4.553, 17.521], [2.947, 7.792, 23.01], [2.946, 1.07, 21.618], [9.894, 9.911, 17.582], [1.368, 3.942, 13.563], [9.947, 2.536, 23.017], [6.446, 2.536, 23.016], [2.86, 3.584, 14.764], [9.667, 8.773, 19.261], [8.195, 3.829, 23.392], [1.118, 0.794, 15.92], [2.945, 3.794, 21.434], [3.047, 4.795, 17.724], [1.076, 6.269, 15.976], [4.695, -0.046, 21.904], [1.192, 6.642, 23.44], [6.446, 1.07, 21.621], [8.92, 3.308, 16.29], [3.172, 3.606, 19.336], [8.196, 1.387, 23.438], [3.132, 9.002, 19.251], [1.233, 9.954, 19.668], [5.976, 4.939, 17.506], [1.961, 8.445, 14.758], [1.195, 9.082, 23.376], [1.184, 5.882, 17.88], [8.196, -0.043, 21.904], [2.498, 2.046, 18.42], [4.698, 5.163, 19.794], [6.508, 9.327, 19.234], [2.946, 2.536, 23.014], [8.235, -0.084, 19.818], [4.154, 7.822, 13.055], [8.307, 2.829, 13.286], [9.879, 10.142, 15.233], [5.113, 4.236, 15.371], [3.125, 1.3, 14.973], [9.923, 7.983, 14.717], [4.564, 1.083, 18.059], [6.293, 0.795, 15.77], [4.812, 9.909, 15.331], [3.874, 0.69, 12.982], [2.683, 7.273, 18.31], [8.374, 0.914, 18.06], [2.547, 6.595, 12.13], [1.224, 6.197, 13.451], [4.532, 6.667, 15.974], [8.37, 1.331, 15.956], [7.49, 3.89, 15.127]]}, "notes_on_the_results": {"known_limit": "Where our DFT code holds a lanthanide's 4f shell in the core, it uses pslibrary's PAW files with an added f projector. That projector was set by agreement with VASP, so a repeat in VASP isn't wholly independent. "}, "run_times": ["melt and quench of 2 cells with the learned potential PET-MAD, 64 runs (162 atoms): 2,073 to 5,385 s each on 4 vCPUs (AMD EPYC, Intel Xeon).", "r²SCAN relaxation in our DFT code, 128 runs (162 atoms): 126 to 837 s each on 16 vCPUs (AMD EPYC, Intel Xeon).", "HSE06 single point in our DFT code, 4 runs (162 atoms): 454 to 574 s each on 16 vCPUs (AMD EPYC)."]}